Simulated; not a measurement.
{"formula": "Sc4InC2Bi", "space_group": "P-6m2", "property": "relaxed structure and formation energy", "method": {"name": "r²SCAN", "program": "dft", "known_error": "On alloys and other crystals with few anions or none in our tests, it missed measured formation enthalpies by 0.05 eV per atom and volumes by 1.5% on average. Its competing phases and elements may have used any of our builds. Put on one zero, their energies agreed within 0.13 meV per atom in nine of ten, but about one magnetic run in fifty ended in another state."}, "notes": ["A learned potential took the relaxation's first steps, and DFT finished it. No distortion of lower symmetry was looked for, except any that an order of spins or orbitals brings, so the crystal may be unstable against one.", "The values with spin–orbit coupling rest on a further run, with no atom moved. All the others leave it out.", "The hull is built from a list of measured and predicted phases of these elements, in the same method. Most of those were relaxed by a learned potential and then loosely by DFT, which in a few left the potential's cell as it was.", "In our tests the cohesive energies of 22 transition metals missed by 0.4 eV per atom on average, and a compound carries its elements' errors in proportion.", "Without spin–orbit coupling, which lowers free atoms of Tl, Pb, Bi and Po, the cohesive energy is too high.", "The states at the Fermi level are averaged over about 0.1 eV.", "A label such as Sc1 counts that element's sites, in the structure's order.", "Our list of phases has no other structure of this formula, so none was compared."], "structure": {"cell": {"a": 3.401, "c": 14.926}, "sites": [["Sc", "2g", 0, 0, 0.3308], ["Sc", "2h", "1/3", "2/3", 0.1699], ["In", "1a", 0, 0, 0], ["C", "2i", "2/3", "1/3", 0.2544], ["Bi", "1d", "1/3", "2/3", 0.5]], "relaxed_in": "r²SCAN", "before_relaxation": {"source": "a calculated one from the Open Quantum Materials Database", "space_group": "P-6m2", "cell": {"a": 3.404, "c": 15.049}, "sites": [["Sc", "2g", 0, 0, 0.3294], ["Sc", "2h", "1/3", "2/3", 0.1696], ["In", "1a", 0, 0, 0], ["C", "2i", "2/3", "1/3", 0.2531], ["Bi", "1d", "1/3", "2/3", 0.5]]}}, "values": {"formation_energy_eV_per_atom": -0.73, "energy_above_hull_meV_per_atom": 1, "cohesive_energy_eV_per_atom": 5.23, "band_gap_eV": 0.0, "states_at_fermi_level_per_eV_per_atom": 0.38, "unenhanced_sommerfeld_coefficient_mJ_per_K2_per_mol_of_atoms": 0.89, "density_g_per_cm3": 5.86, "volume_Å3_per_atom": 18.69, "magnetic_order": "none", "formation_energy_with_spin_orbit_eV_per_atom": -0.723, "band_gap_with_spin_orbit_eV": 0.0, "states_at_fermi_level_with_spin_orbit_per_eV_per_atom": 0.4, "dimensions_of_bonding": 3, "is_polar": false, "nearest_neighbours_Å": {"Sc–C": 2.27, "Sc–Bi": 3.2, "Sc–In": 3.21}, "neighbours": {"Sc1": "3 C at 2.27 Å, 9 Sc (3 at 3.10 and 6 at 3.40 Å) and 3 Bi at 3.20 Å", "Sc2": "3 C at 2.33 Å, 9 Sc (3 at 3.10 and 6 at 3.40 Å) and 3 In at 3.21 Å", "In": "6 Sc at 3.21 Å and 6 In at 3.40 Å [anticuboctahedron]", "C": "6 Sc (3 at 2.27 and 3 at 2.33 Å) [CSc₆ octahedron, angles 85 to 97°]", "Bi": "6 Sc at 3.20 Å and 6 Bi at 3.40 Å [anticuboctahedron]"}, "lowest_mixture_of_other_formulas": [{"formula": "Sc2CBi", "space_group": "P6_3/mmc", "share_of_atoms": 0.5, "formation_energy_eV_per_atom": -0.779, "structure_is_from": "OQMD"}, {"formula": "Sc3InC", "space_group": "Pm-3m", "share_of_atoms": 0.391, "formation_energy_eV_per_atom": -0.812, "structure_is_from": "the Materials Project"}, {"formula": "ScIn3", "space_group": "Pm-3m", "share_of_atoms": 0.062, "formation_energy_eV_per_atom": -0.396, "structure_is_from": "the Materials Project"}, {"formula": "C", "share_of_atoms": 0.047}], "energy_above_that_mixture_meV_per_atom": 1}, "notes_on_the_results": {"notes": ["Through its 3 C, each Sc shares edges with 3 Sc, and corners with 9 Sc (Sc–C–Sc 94 to 177°). That count leaves out In and Bi.", "The formation energy is relative to hcp Sc (ferromagnetic in r²SCAN, unlike the real metal; the moments lower that metal by about 40 meV per Sc atom), tetragonal In, graphite and rhombohedral Bi.", "No lower state came from starting with parallel or opposed spins."]}, "run_times": {"relaxation_and_ground_state": ["The learned potential PET-MAD, first guess at the structure, which DFT may not use (8 atoms): 15 s on 4 vCPUs (AMD EPYC).", "r²SCAN single point, 8 runs (8 atoms): from 9 s (300 k-points, light settings) to 20 s (900 k-points) on 4 vCPUs (AMD EPYC), summing to 2.0 min.", "r²SCAN single point, 3 runs (16 atoms, spin-polarised, light settings): from 15 s to 26 s (both of those: 200 k-points) on 16 vCPUs (AMD EPYC), summing to 62 s.", "r²SCAN relaxation (8 atoms, 363 k-points, 5 steps): 18 s on 4 vCPUs (AMD EPYC).", "r²SCAN single point with band energies (8 atoms, 432 k-points, bands at 144 k-points): 26 s on 4 vCPUs (AMD EPYC).", "r²SCAN single point with density of states (8 atoms, 162 k-points, 1,296-point k-mesh for the density of states): 23 s on 4 vCPUs (AMD EPYC).", "r²SCAN+SOC single point with density of states (8 atoms, 162 k-points, 1,296-point k-mesh for the density of states): 21 s on 16 vCPUs (AMD EPYC).", "Together these used 36 vCPU-minutes."]}}